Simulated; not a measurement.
{"formula": "Mn3CoRh12", "space_group": "P4/mmm", "property": "plasma frequency and Fermi velocity", "method": {"name": "r²SCAN", "program": "The DFT code and BoltzTraP2 26.3.1", "known_error": "In our tests on 28 metals, its plasma frequencies missed the measured ones by 13% in the median and were mostly too high, most of all in the magnets Fe and FeSn, at 1.7 and 2.6 times the measured."}, "notes": ["BoltzTraP2 interpolated the bands from 1586 irreducible k-points. The sums over the Fermi surface are at 300 K, without spin–orbit coupling. The plasma frequency is Drude's, unscreened. All electrons are taken to have one mean free path λ, which isn't calculated. Correlations that make electrons heavier are left out.", "These are the figures of the magnetic order that is given, and can change much with that order.", "The remaining notes are on the crystal's structure and ground state.", "r²SCAN puts the magnetic metals Cr, Fe and Co too low in energy beside many of their compounds, so one that has been made can seem unstable, most of all where that element is among its competing phases.", "r²SCAN can give a metal moments that are too large, or that the real one lacks, and can choose the wrong order."], "values": {"plasma_frequency_eV": 4.53, "rms_fermi_velocity_1e5_m_per_s": 3.25, "resistivity_times_mean_free_path_1e-16_ohm_m2": 8.57, "lowest_plasma_frequency_eV": 3.77, "highest_plasma_frequency_eV": 4.86, "resistivity_times_mean_free_path_along_best_axis_1e-16_ohm_m2": 7.57, "resistivity_times_mean_free_path_along_worst_axis_1e-16_ohm_m2": 11.6, "spin_polarisation_of_current_percent": 1}, "structure": {"cell": {"a": 3.784, "c": 15.185}, "sites": [["Mn", "1a", 0, 0, 0], ["Mn", "2g", 0, 0, 0.2522], ["Co", "1b", 0, 0, 0.5], ["Rh", "1c", 0.5, 0.5, 0], ["Rh", "1d", 0.5, 0.5, 0.5], ["Rh", "2h", 0.5, 0.5, 0.2514], ["Rh", "4i", 0, 0.5, 0.126], ["Rh", "4i", 0, 0.5, 0.3786]], "relaxed_in": "r²SCAN", "starting_structure": "a calculated one from the Alexandria database"}, "ground_state": {"method": "r²SCAN", "program": "dft", "energy_above_hull_meV_per_atom": 17, "magnetic_order": "ferrimagnetic"}, "notes_on_the_results": {"notes": ["The plasma frequency is 4.86 eV in the ab plane and 3.77 along c, with a root mean square of 4.53.", "The resistivity times λ is 7.57 × 10⁻¹⁶ Ω m² in the ab plane and 11.6 along c, with a harmonic mean of 8.57.", "The mean plasma frequency is 3.21 eV for the spin of the positive moments and 3.19 eV for the spin of the negative moments, which add in squares. In these sums the two spins have 0.43 and 0.58 states per eV and atom, with root-mean-square velocities of 3.53 and 3.03 × 10⁵ m/s. With one relaxation time, the current's spin polarisation is 1%, in favour of the spin of the positive moments."]}, "run_times": {"this_property": ["r²SCAN single point with band energies, 20 runs (16 atoms, 972 k-points, spin-polarised): from 52 s (bands at 160 k-points) to 2.5 min (bands at 264 k-points) on 16 vCPUs, summing to 32 min.", "BoltzTraP2, band interpolation and Boltzmann transport, 5 runs (16 atoms): from 6 s (41 bands, 45 irreducible k-points) to 34 s (43 bands, 1,586 irreducible k-points) on 4 vCPUs (AMD EPYC), summing to 66 s.", "Together these used 8.7 vCPU-hours."]}}